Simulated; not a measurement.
{"formula": "PbS", "space_group": "Fm-3m", "property": "a dopant's or impurity's charge states, levels and formation energy", "of": {"defect": "Ce on Pb's site"}, "series": ["Guests on Pb's site in PbS (Fm-3m)", "Ce on Pb's site in different crystals"], "results": {"r²SCAN+rVV10": {"method": {"name": "r²SCAN+rVV10 supercell at one k-point, searched from several starting structures in PBEsol, corrected for its size, and set against HSE06's band edges, with the energies of the states that are stable or nearly so from a larger supercell of 128 atoms at four k-points", "program": "VASP 6.6.1 for the supercells and the alignment of the band edges, and our DFT code for the host's permittivities, gap in HSE06 and competing phases, with our own scripts for the search, the relaxations and the size correction", "known_error": "Levels of a 4f shell weren't checked against measurement. In r²SCAN, Eu's lay 1.1 and 2.9 eV nearer the valence band, in two crystals, than an empirical model of spectra puts them. For impurities of all sorts it missed our pass mark in Ge, since it lacked over a fifth of the levels and it often mistook the change from one guest to another: 29 levels were 24% of the gap off on average, and mostly too high. The tests of the method as it's run here weren't blind: the calculation, and our rules for which values count, were refined after results on those cases had been seen, though nothing was fitted to them. Formation energies were checked only for 8 interstitial 3d metals in Si, and were 0.43 eV (16%) from measured ones on average, and mostly too low.", "formation_energies": "They are VASP's, all lowered by 0.02 eV, which is our DFT code's difference from it on single points at a charge of +1, each with its own elements. That is because VASP's PAW files here are lighter."}, "values": {"host_band_gap_in_HSE06_eV": 0.8, "stable_charges": [1, 0], "further_charges_may_be_stable": true, "transition_levels": [{"charges": "+1/0", "above_valence_band_eV": null, "below_conduction_band_eV": null}], "formation_energy_with_fermi_level_at_valence_band_top_eV": {"+2": -0.47, "+1": -0.55, "0": null}, "formation_energy_with_fermi_level_in_mid_gap_eV": -0.15, "growth_for_these_energies": {"favours_the_defect": "most", "chemical_potentials_from_elements_at_0_K_eV": {"Ce": -4.08, "Pb": 0.0}, "in_equilibrium_with": ["elemental Pb", "solid Ce₂S₃ from the Materials Project"]}, "unpaired_electrons": {"+1": 1}}, "bader_charges": {"method": "Bader's partition of r²SCAN+rVV10's density in our DFT code, on VASP's structures and spins, in units of e. They are usually much smaller than formal charges.", "by_the_cell's_charge": {"+1": {"guest": 1.86, "atom_that_it_replaces": 1.06, "nearest_neighbours": [{"element": "S", "count": 6, "mean_charge": -1.11, "in_the_perfect_crystal": -1.06}]}}}, "second_code": {"method": "Our DFT code repeated the stable states in r²SCAN+rVV10 as single points on VASP's structures and spins, with its own PAW files and its own energies of the elements. It then searched each for a lower electronic state, with the spin free and the atoms held. The structures, the band edges, any change in a larger supercell and any hydrogen-like estimate are taken from the first calculation, so those aren't checked.", "formation_energy_from_the_elements_in_mid_gap": {"VASP_eV": -4.2, "dft_eV": -4.22, "difference_as_percent": -0.6}, "search_by_charge": {"+1": "It found no state more than 0.05 eV lower."}}}, "HSE06": {"method": {"name": "HSE06 supercell at one k-point, with the atoms relaxed from where r²SCAN+rVV10 left them after a search in PBEsol, and corrected for its size, with r²SCAN+rVV10's changes of energy in a larger supercell of 128 atoms at four k-points", "program": "Our DFT code, after the semilocal runs in VASP 6.6.1, with our own scripts for the search, the relaxations and the size correction", "known_error": "Levels of a 4f shell weren't checked against measurement. In r²SCAN, Eu's lay 1.1 and 2.9 eV nearer the valence band, in two crystals, than an empirical model of spectra puts them. For impurities of all sorts it missed our pass mark in Ge, since it lacked over a fifth of the levels and it often mistook the change from one guest to another: 30 levels were 24% of the gap off on average, and mostly too high. The tests of the method as it's run here weren't blind: the calculation, and our rules for which values count, were refined after results on those cases had been seen, though nothing was fitted to them."}, "values": {"host_band_gap_eV": 0.8, "stable_charges": [1, 0], "further_charges_may_be_stable": true, "transition_levels": [{"charges": "+1/0", "above_valence_band_eV": null, "below_conduction_band_eV": null}]}}, "DD-RSH-CAM": {"method": {"name": "DD-RSH-CAM supercell at one k-point, with the atoms relaxed from where r²SCAN+rVV10 left them after a search in PBEsol, and corrected for its size, with r²SCAN+rVV10's changes of energy in a larger supercell of 128 atoms at four k-points", "program": "Our DFT code, after the semilocal runs in VASP 6.6.1, with our own scripts for the search, the relaxations and the size correction", "known_error": "Levels of a 4f shell weren't checked against measurement. In r²SCAN, Eu's lay 1.1 and 2.9 eV nearer the valence band, in two crystals, than an empirical model of spectra puts them. For impurities of all sorts it missed our pass mark in Ge, since it lacked over a fifth of the levels and it often mistook the change from one guest to another: 30 levels were 23% of the gap off on average, and mostly too high. The tests of the method as it's run here weren't blind: the calculation, and our rules for which values count, were refined after results on those cases had been seen, though nothing was fitted to them."}, "values": {"host_band_gap_eV": 0.59, "stable_charges": [1, 0], "further_charges_may_be_stable": true, "transition_levels": [{"charges": "+1/0", "above_valence_band_eV": null, "below_conduction_band_eV": null}]}}}, "agreement": "The functionals r²SCAN+rVV10, HSE06 and DD-RSH-CAM agree that this defect can turn positive (a donor level), and that it is stable at a charge of +1 and 0. A level counts here however deep it is, and needn't dope the crystal. Further charges may be stable in each. No level has a value in two of them. Levels that aren't settled in r²SCAN+rVV10, HSE06 and DD-RSH-CAM are left out of this comparison, and may differ more. These results aren't independent: the hybrids start from r²SCAN+rVV10's structures and spins, or from each other's, and try no other charge, and r²SCAN+rVV10 takes HSE06's band edges.", "formation_energy_from_the_elements_in_mid_gap": {"about": "The guest comes from its element at 0 K, and any atom that it replaces returns to its own, so no compound limits their chemical potentials. The Fermi level is in the middle of HSE06's gap, and each method has its own lowest charge there. The elements have r²SCAN's structures and magnetic orders in each method, but for weak moments and moves worth under 0.05 eV, and any change that r²SCAN found in a larger supercell is added in each. Unless it's noted otherwise, the r²SCAN and rev-vdW-DF2 values are VASP's, shifted by our DFT code's difference from it on single points in r²SCAN. The HSE06 value comes from the same code and supercells as its levels, with no dispersion forces. The rev-vdW-DF2 value comes from single points in VASP on r²SCAN's structures and spins, at each charge within 0.5 eV of the lowest in r²SCAN. HSE06's and rev-vdW-DF2's formation energies haven't been checked against measurements.", "r²SCAN+rVV10": {"program": "VASP, shifted towards our DFT code", "charge": 1, "energy_eV": -4.22}, "HSE06": {"no_value": "It isn't settled in this method."}, "rev-vdW-DF2": {"program": "VASP, shifted towards our DFT code", "charge": 1, "energy_eV": -3.5}, "agreement": {"on_the_sign": "they agree", "spread_eV": 0.72, "spread_as_percent_of_the_mean_size": 19}}, "explaining_quantities": {"about": "These are for the first supercell, and the charges that came out stable, except those whose energy is only an estimate. Each functional relaxes from the last one's structure, and stops once it's predicted to gain under 8 meV more (16 in r²SCAN, after its first step), so distances may be a few hundredths of an Å off its own minimum, or still the last one's. One k-point can split bonds that should be equal, by as much as 6% for a soft centre in a narrow gap, and so a splitting of that size doesn't show a real distortion. A guest's move off its site may be false too. Orbitals are Kohn–Sham ones at the supercell's one k-point, which misses the band edges, and count from that functional's own valence-band top with no correction for the cell's charge, so they aren't transition levels. The nearest atoms needn't all be bonded.", "host_band_edges_on_r²SCAN+rVV10's_structure_with_the_mean_potentials_aligned": {"r²SCAN+rVV10": {"valence_band_top_eV": 0.0, "conduction_band_bottom_eV": 0.6}, "HSE06": {"valence_band_top_eV": -0.15, "conduction_band_bottom_eV": 0.66}}, "host_static_permittivity_in_r²SCAN_principal_values": [217.1, 217.1, 217.1], "r²SCAN+rVV10": {"moments_and_shares": "within VASP's atomic spheres", "nearest_atoms_of_the_replaced_atom_Å": {"S": [2.97, 2.97, 2.97, 2.97, 2.97, 2.97]}, "by_charge": {"+1": {"nearest_atoms_Å": {"S": [2.86, 2.87, 2.87, 2.88, 2.87, 2.88]}, "guest_off_its_site_Å": 0.0, "largest_move_of_a_host_atom_Å": 0.11, "the_cell's_moment_μB": 1, "moment_on_the_guest_μB": 0.99, "highest_filled_orbital": {"eV": 0.33, "percent_on_the_guest": 100}, "lowest_empty_orbital": {"eV": 0.95, "percent_on_the_guest": 1}}}}, "HSE06": {"moments_and_shares": "Hirshfeld's and Voronoi's, in our DFT code", "nearest_atoms_of_the_replaced_atom_Å": {"S": [2.97, 2.97, 2.97, 2.97, 2.97, 2.97]}, "by_charge": {"+1": {"is_settled": false, "nearest_atoms_Å": {"S": [2.85, 2.86, 2.88, 2.88, 2.88, 2.88]}, "guest_off_its_site_Å": 0.0, "largest_move_of_a_host_atom_Å": 0.12, "the_cell's_moment_μB": 1, "moment_on_the_guest_μB": 1.02, "highest_filled_orbital": {"eV": -0.46, "percent_on_the_guest": 1}, "lowest_empty_orbital": {"eV": 1.2, "percent_on_the_guest": 0}}}}, "DD-RSH-CAM": {"moments_and_shares": "Hirshfeld's and Voronoi's, in our DFT code", "nearest_atoms_of_the_replaced_atom_Å": {"S": [2.97, 2.97, 2.97, 2.97, 2.97, 2.97]}, "by_charge": {"+1": {"is_settled": false, "nearest_atoms_Å": {"S": [2.86, 2.86, 2.88, 2.88, 2.88, 2.88]}, "guest_off_its_site_Å": 0.0, "largest_move_of_a_host_atom_Å": 0.11, "the_cell's_moment_μB": 1, "moment_on_the_guest_μB": 1.01, "highest_filled_orbital": {"eV": -0.49, "percent_on_the_guest": 1}, "lowest_empty_orbital": {"eV": 1.0, "percent_on_the_guest": 0}}}}}, "structure": {"host": {"relaxed_in": "r²SCAN+rVV10", "relaxed_by": "our DFT code", "cell": {"a": 5.942}, "sites": [["Pb", "4a", 0, 0, 0], ["S", "4b", 0.5, 0.5, 0.5]], "starting_structure": "a measured one from the Crystallography Open Database"}, "defect_in_r²SCAN+rVV10": {"supercell_vectors_Å": [[8.913, 0.0, -8.913], [0.0, 8.913, -8.913], [8.913, 8.913, 0.0]], "the_16_nearest_atoms_from_the_guest_by_charge_Å": {"+1": [["S", 0.0, -2.86, 0.0], ["S", 0.0, 2.87, 0.0], ["S", 2.87, 0.0, -0.02], ["S", -0.02, 0.0, 2.88], ["S", -2.87, 0.0, 0.02], ["S", 0.02, 0.0, -2.88], ["Pb", 0.01, -2.99, -2.98], ["Pb", -2.98, -3.0, 0.01], ["Pb", 2.98, 2.99, 0.0], ["Pb", 0.0, 2.99, 2.99], ["Pb", 0.0, 2.99, -2.99], ["Pb", -2.99, 2.99, 0.0], ["Pb", 2.99, -3.0, 0.0], ["Pb", 0.0, -3.0, 2.99], ["Pb", 2.99, 0.0, -2.99], ["Pb", -3.0, 0.0, 3.0]]}}}, "notes": {"on all the methods": ["Charges from +2 to 0 were calculated, in a supercell of 54 atoms whose images lie 12.6 Å apart. There, at one mean-value k-point, away from Γ, VASP relaxed 26 defect structures with PBEsol, and then, with r²SCAN+rVV10, the best at each charge that the defect held. A relaxation stops, often at its first step in the second functional, once it is predicted to gain under 4 meV more in the first or 8 meV in the second (16 after its first step), and that gain is counted. One that runs out of steps may have up to 50 meV left. The size correction (after Kumagai and Oba) uses a static permittivity of over 200. Of the structures in PBEsol, 16 began from random distortions, at charges of +2 and +1. Where PBEsol left other forms near the best there, the lowest few were relaxed in r²SCAN+rVV10 too. That stage found no clearly lower state that is counted.", "Only the nearest neighbours are listed, so longer bonds may be left out.", "Every value leaves out spin–orbit coupling, which in r²SCAN+rVV10 narrows the host's gap by 0.48 eV (82%).", "The host was relaxed with its symmetry kept. On a coarser k-mesh that both codes took, VASP's gap with the supercell's PAW files differs from our DFT code's in HSE06 by +0.011 eV (+1.4%), and in DD-RSH-CAM by +0.051 eV (+8.7%). The conduction-band bottom is set by our DFT code's gap, so depths below it from VASP's cells would change by as much against VASP's own.", "DD-RSH-CAM's share of exact exchange comes from the electronic permittivity in r²SCAN, and wasn't made self-consistent. Fitted to the screening in the random-phase approximation on r²SCAN's bands, its inverse range is 1.22 Å⁻¹.", "Spin–orbit coupling closes the host's gap in r²SCAN, or nearly does, and may invert its bands, so that gap's change may understate how far the edges move.", "The search can still miss a lower structure. In 91 settled defects of a random sample, twelve further random starting structures at each charge that they held lowered the least energy at some Fermi level by over 0.1 eV in 11, in r²SCAN's first supercell. The median of those falls was 0.4 eV (17% of the gap), and the largest 1.9 eV. Counting unstable charges too, 27 of 424 states fell by over 0.1 eV. This record's values include no such further random structures.", "To scale any error here, 0.1 eV is 12% of this crystal's gap in HSE06. The tests and other runs of ours that the methods' notes cite mostly used earlier builds of the programs."], "on r²SCAN+rVV10": ["Aligned by the mean electrostatic potential, HSE06's valence-band top lies 0.15 eV below r²SCAN+rVV10's, and its conduction-band bottom 0.06 eV above r²SCAN+rVV10's, whose gap is 0.60 eV with the supercell's settings. Unless it is said below, a deep level stays put while those edges move, so its depth changes by that edge's shift.", "With r²SCAN+rVV10, VASP also relaxed the states that are stable or nearly so in a larger supercell, of 128 atoms whose images lie 16.8 Å apart, and corrected them likewise. That changed their energies by +0.07 eV at +2 and +0.11 eV at +1. In that cell they and the perfect crystal were last relaxed with four k-points in place of one, which by itself changed their energies by up to 0.03 eV. The results include those changes, while the structures are the first cell's. Any other charge takes the change of the nearest one that was repeated. Counting from the valence-band top, the first cell alone gave (+1/0) not settled. A still larger cell might move the formation energy by up to as much again, either way.", "The level (+1/0) isn't given: a further electron may well be held like the one before it, but this method can't show how deeply. It isn't known whether the defect can turn negative.", "At a charge of +1, with one unpaired electron and 96% of the atoms' spin on one Ce, it has 6 S at 2.87 Å, where Pb had 6 S at 2.97 Å.", "Where Ce has a partly filled d or f shell, its levels are less sure, since r²SCAN misplaces such a shell. Spin–orbit coupling is left out, though it is strong in the f shell of Ce.", "These further numbers aren't settled. A state at a charge of 0 isn't counted, since some of the charge is in a band. If it is counted, then by r²SCAN+rVV10's own states, at +2, +1 and 0, (+1/0) lies 0.32 eV inside the conduction band. A carrier in a wide orbital is counted from its band edge there, and moves with it from r²SCAN to HSE06. The energy of so spread an electron depends on the cell. At its one k-point, the perfect crystal's lowest empty level lies 0.33 eV above the conduction-band bottom.", "These numbers aren't settled, and are only for information. With the Fermi level at the valence-band top, the formation energy came out at 0.26 eV or less at a charge of 0. A bound isn't a run's energy, but that of the next charge with a weakly bound carrier added.", "With the Fermi level less than 0.55 eV above the valence-band top its energy is below zero, so it would form until it had pushed the Fermi level back.", "The chemical potentials rest on energies at 0 K in r²SCAN+rVV10, by our DFT code, of the elements, the host and any competing phases, each relaxed within its symmetry and searched for lower magnetic states in small cells. Those phases were picked from lists of known and predicted crystals by earlier calculations and learned potentials' estimates, so one may have been missed. Unmeasured cells that seem to be only the host with a little of the guest weren't counted."], "on HSE06": ["Our DFT code then relaxed the perfect cell and three of the defect's structures in HSE06, on the same lattice but without dispersion forces. The perfect cell's atoms hardly moved. The valence-band top is the perfect cell's highest level, moved by HSE06's step from its k-point to the true top, and the gap of 0.8 eV is HSE06's by our DFT code.", "At each structure's end our DFT code searched for a lower electronic state, with the net spin free. The atoms were held in that search, so it can miss a state that is lower only once they have moved. For the states that count it found none more than 0.03 eV lower.", "With r²SCAN+rVV10, VASP also relaxed the states that are stable or nearly so in a larger supercell, of 128 atoms whose images lie 16.8 Å apart, and corrected them likewise. That changed their energies by +0.07 eV at +2 and +0.11 eV at +1. In that cell they and the perfect crystal were last relaxed with four k-points in place of one, which by itself changed their energies by up to 0.03 eV. HSE06 wasn't run in that cell, and its energies at those charges are given the same changes. Any other charge takes the change of the nearest one that was repeated.", "As the Fermi level rises through the gap, the defect's charge goes from +1 to 0. (+1/0) isn't settled: at a charge of 0, a further electron may well be held like the one before it, but this method can't show by how much. It isn't known whether the defect can turn negative.", "Counting from the valence-band top, the study from r²SCAN+rVV10's energies, in the same gap, has (+1/0) not settled.", "At a charge of +1, with one unpaired electron and 98% of the atoms' spin on one Ce, it has 6 S at 2.87 Å, where Pb had 6 S at 2.97 Å.", "In HSE06 some of the charge is in a band at a charge of 0, so that state is left out.", "The defect's own relaxation in HSE06 gained 0.02 eV at +2 and 0.00 eV at +1.", "Where Ce has a partly filled d or f shell, its levels are less sure, since its starting structures and spins come from semilocal functionals, and a hybrid too can misplace such a shell. Spin–orbit coupling is left out, though it is strong in the f shell of Ce.", "These further numbers aren't settled. A state at a charge of 0 isn't counted, since some of the charge is in a band. If it is counted, then by HSE06's own states, at +2, +1 and 0, (+1/0) lies 0.28 eV inside the conduction band. The energy of so spread an electron depends on the cell. At its one k-point, the perfect crystal's lowest empty level lies 0.35 eV above the conduction-band bottom, and the electron gains up to 0.09 eV by exchange with itself."], "on DD-RSH-CAM": ["Our DFT code then relaxed the perfect cell and three of the defect's structures in DD-RSH-CAM, on the same lattice but without dispersion forces. The perfect cell's atoms hardly moved. The valence-band top is the perfect cell's highest level, moved by DD-RSH-CAM's step from its k-point to the true top, and the gap of 0.6 eV is DD-RSH-CAM's by our DFT code. DD-RSH-CAM's share of exact exchange falls from 100% at short range to 7% at long range, which is the inverse of the crystal's electronic permittivity, and is half way between at 0.4 Å.", "At each structure's end our DFT code searched for a lower electronic state, with the net spin free. The atoms were held in that search, so it can miss a state that is lower only once they have moved. For the states that count it found none more than 0.03 eV lower.", "With r²SCAN+rVV10, VASP also relaxed the states that are stable or nearly so in a larger supercell, of 128 atoms whose images lie 16.8 Å apart, and corrected them likewise. That changed their energies by +0.07 eV at +2 and +0.11 eV at +1. In that cell they and the perfect crystal were last relaxed with four k-points in place of one, which by itself changed their energies by up to 0.03 eV. DD-RSH-CAM wasn't run in that cell, and its energies at those charges are given the same changes. Any other charge takes the change of the nearest one that was repeated.", "As the Fermi level rises through the gap, the defect's charge goes from +1 to 0. (+1/0) isn't settled: at a charge of 0, a further electron may well be held like the one before it, but this method can't show by how much. It isn't known whether the defect can turn negative.", "Counting from the valence-band top, the study from r²SCAN+rVV10's energies, in HSE06's gap of 0.8 eV, has (+1/0) not settled.", "At a charge of +1, with one unpaired electron and 99% of the atoms' spin on one Ce, it has 6 S at 2.88 Å, where Pb had 6 S at 2.97 Å.", "In DD-RSH-CAM some of the charge is in a band at a charge of 0, so that state is left out.", "The defect's own relaxation in DD-RSH-CAM gained 0.03 eV at +2 and 0.00 eV at +1.", "Where Ce has a partly filled d or f shell, its levels are less sure, since its starting structures and spins come from semilocal functionals, and a hybrid too can misplace such a shell. Spin–orbit coupling is left out, though it is strong in the f shell of Ce.", "These further numbers aren't settled. A state at a charge of 0 isn't counted, since some of the charge is in a band. If it is counted, then by DD-RSH-CAM's own states, at +2, +1 and 0, (+1/0) lies 0.27 eV inside the conduction band. The energy of so spread an electron depends on the cell. At its one k-point, the perfect crystal's lowest empty level lies 0.37 eV above the conduction-band bottom, and the electron gains up to 0.12 eV by exchange with itself."]}, "run_times": ["HSE06 single point, with a search for lower states, in our DFT code (54 atoms): 236 s on 8 vCPUs (AMD EPYC).", "HSE06 relaxation, with a search for lower states, in our DFT code, 4 runs (54 atoms): 85 to 2,186 s each on 8 vCPUs (AMD EPYC, Intel Xeon).", "HSE06 band edges of the host in our DFT code (2 atoms): 5 s on 16 vCPUs (AMD EPYC).", "DD-RSH-CAM single point, with a search for lower states, in our DFT code (54 atoms): 211 s on 8 vCPUs (AMD EPYC).", "DD-RSH-CAM relaxation, with a search for lower states, in our DFT code, 4 runs (54 atoms): 161 to 6,373 s each on 8 vCPUs (AMD EPYC, Intel Xeon).", "DD-RSH-CAM band edges of the host in our DFT code (2 atoms): 6 s on 16 vCPUs (AMD EPYC).", "HSE06 single point of a reference in our DFT code, 2 runs (1 atoms): 15 s each on 8 vCPUs (AMD EPYC).", "r²SCAN+rVV10 single point, with a search for lower states, in our DFT code, 2 runs (54 atoms): 29 to 143 s each on 8 vCPUs (AMD EPYC).", "r²SCAN+rVV10 single point of a reference in our DFT code, 2 runs (1 atoms): 2 to 10 s each on 8 vCPUs (AMD EPYC, Intel Xeon)."]}